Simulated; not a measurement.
{"formula": "NiScON", "space_group": "P4/mmm", "property": "surface energy and band edges", "of": {"face": "(1 1 0)", "termination": "NiScON, with NiScON at 2.19 Å beneath it as cut"}, "method": {"name": "r²SCAN on a slab, with HSE06 for the band edges that are marked so", "program": "dft", "known_error": "Magnets with a gap are untested, and on ten faces of other crystals ionisation energies were on average 0.8 eV too low in r²SCAN and 0.4 eV off in HSE06, and up to 1.7 and 1.1 too low."}, "notes": ["The slab was started in the crystal's magnetic order, and no other was tried at the face.", "The moments are sizes, for each element's outermost atoms, however deep those lie. Each is within a sphere whose radius is about 0.4 of its atom's shortest bond, so a change in that bond at the face changes the value by that alone.", "The cut breaks 10.7 Ni–O (2.19 Å) and 10.7 Sc–N (2.19 Å) bonds per nm², for the two new faces together.", "The slab's atoms weren't shaken in DFT, so any distortion that orders the orbitals at the face may have been missed. In our tests with a U on six faces whose ions have a choice of orbitals, shaking lowered two surface energies, by 12 and 23%.", "The slab is bare and stoichiometric. A learned potential (PET-OMat) chose its cut and starting positions, from which r²SCAN relaxed it, with its middle held. A reconstruction may have been missed.", "The remaining notes are on the crystal's structure and ground state.", "r²SCAN can choose the wrong magnetic order, or give one to a crystal that really has none."], "caution": "The crystal's structure or ground state is in some doubt; see the notes after the results.", "structure": {"cell": {"a": 3.103, "c": 4.241}, "sites": [["Ni", "1a", 0, 0, 0], ["Sc", "1d", 0.5, 0.5, 0.5], ["O", "1c", 0.5, 0.5, 0], ["N", "1b", 0, 0, 0.5]], "relaxed_in": "r²SCAN", "starting_structure": "a calculated one from the Open Quantum Materials Database", "slab": {"atoms": 64, "thickness_A": 17.6, "surface_cell": {"a": 6.1, "b": 6.1, "gamma": 88.0}}}, "values": {"surface_energy_J_per_m2": 1.16, "ionisation_energy_eV": 3.76, "electron_affinity_eV": 3.09, "ionisation_energy_hse06_eV": 4.23, "electron_affinity_hse06_eV": 2.16, "gap_at_face_eV": 0.67, "tensile_surface_stress_averaged_over_directions_N_per_m": 2.8, "outer_atoms_move_out_from_slab_middle_A": {"Ni": -0.14, "O": -0.09, "N": -0.03, "Sc": -0.04}, "moment_within_spheres_of_topmost_atoms_μB": {"Ni": 1.5}, "their_moment_within_spheres_in_the_crystal_μB": {"Ni": 1.51}}, "ground_state": {"method": "r²SCAN", "program": "dft", "energy_above_hull_meV_per_atom": 252, "magnetic_order": "antiferromagnetic"}, "notes_on_the_results": {"notes": ["The remaining notes are on the crystal's structure and ground state.", "Without a U, the gap in r²SCAN of a compound with moments on an open d shell can be several times too narrow."]}, "run_times": {"this_property": ["The learned potential PET-OMat, first guess at the structure, which DFT may not use (8 atoms): 7 s on 4 vCPUs (AMD EPYC).", "The learned potential PET-OMat, screening and relaxations of candidate slabs, 4 runs (at most 96 atoms): from 27 s (1 face) to 1.7 min (12 faces) on 16 vCPUs (AMD EPYC), summing to 3.4 min.", "r²SCAN relaxation in a fixed cell, 7 runs (spin-polarised, cell with vacuum): from 28 s (24 atoms, 32 k-points, 4 steps) to 4.9 min (88 atoms, 30 k-points, 5 steps) on 16 vCPUs (AMD EPYC), summing to 12 min.", "r²SCAN single point, 13 runs (spin-polarised): from 15 s (40 atoms, 9 k-points, cell with vacuum) to 11 min (96 atoms, 56 k-points, cell with vacuum) on 16 vCPUs (AMD EPYC), summing to 33 min.", "r²SCAN single point, 4 runs (spin-polarised): from 17 s (8 atoms, 400 k-points) to 40 s (8 atoms, 500 k-points) on 4 vCPUs (AMD EPYC), summing to 1.9 min.", "r²SCAN single point with band energies, 3 runs (spin-polarised, cell with vacuum): from 53 s (40 atoms, 50 k-points, bands at 28 k-points) to 7.2 min (88 atoms, 63 k-points, bands at 20 k-points) on 16 vCPUs (AMD EPYC), summing to 9.5 min.", "r²SCAN single point with band energies, 2 runs (8 atoms, bands at 1 k-point, spin-polarised): 9 s (105 k-points) and 13 s (250 k-points) on 4 vCPUs (AMD EPYC).", "HSE06 single point with band energies (8 atoms, 105 k-points, bands at 2 k-points, spin-polarised): 14 s on 16 vCPUs (AMD EPYC).", "HSE06 single point, 3 runs (spin-polarised, cell with vacuum): from 84 s (24 atoms, 18 k-points) to 12 min (56 atoms, 12 k-points) on 16 vCPUs (AMD EPYC), summing to 16 min.", "Together these used 20 vCPU-hours.", "These runs were for 4 cuts of its faces together."]}}